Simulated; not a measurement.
{"formula": "C12H10CrO6", "space_group": "P2_1", "property": "electric field gradients and quadrupole couplings", "method": {"name": "r²SCAN+rVV10", "program": "dft", "known_error": "In our tests on 74 crystals, 83 quadrupole couplings of various elements lay typically 10% from the measured ones, and within 25% four times in five, though small ones can be far off."}, "notes": ["The gradients are for atoms at rest. Vzz is the tensor's principal value of largest size. A coupling is the size of eQVzz/h, for the isotope's tabulated quadrupole moment Q (Stone, IAEA, INDC(NDS)-0833, 2021). A site's number counts its element's sites in the structure's order.", "Our tests had no ²H. Where water or a CH₃, NH₃ or NH₄ group turns, a measured coupling is an average, and can be far smaller.", "The remaining notes are on the crystal's structure and ground state.", "In a crystal of molecules, the gap in r²SCAN+rVV10 was typically 35 to 45% narrower than by G₀W₀ in our tests."], "caution": "Some of these results are doubtful; see the notes after them.", "values": {"sites": {"Cr": {"Vzz_1e21_V_per_m2": 2.83, "asymmetry": 0.44, "isotope": "53Cr", "quadrupole_coupling_size_MHz": 10.3, "highest_NQR_line_MHz": 5.29}, "H1": {"Vzz_1e21_V_per_m2": 2.8, "asymmetry": 0.09, "isotope": "2H", "quadrupole_coupling_size_MHz": 0.194, "highest_NQR_line_MHz": 0.149}, "H2": {"Vzz_1e21_V_per_m2": 2.71, "asymmetry": 0.09, "isotope": "2H", "quadrupole_coupling_size_MHz": 0.188, "highest_NQR_line_MHz": 0.145}, "H3": {"Vzz_1e21_V_per_m2": 2.7, "asymmetry": 0.09, "isotope": "2H", "quadrupole_coupling_size_MHz": 0.186, "highest_NQR_line_MHz": 0.144}, "H4": {"Vzz_1e21_V_per_m2": 2.83, "asymmetry": 0.03, "isotope": "2H", "quadrupole_coupling_size_MHz": 0.196, "highest_NQR_line_MHz": 0.148}, "H5": {"Vzz_1e21_V_per_m2": 2.92, "asymmetry": 0.05, "isotope": "2H", "quadrupole_coupling_size_MHz": 0.202, "highest_NQR_line_MHz": 0.154}, "H6": {"Vzz_1e21_V_per_m2": 2.49, "asymmetry": 0.04, "isotope": "2H", "quadrupole_coupling_size_MHz": 0.172, "highest_NQR_line_MHz": 0.131}, "H7": {"Vzz_1e21_V_per_m2": 2.61, "asymmetry": 0.05, "isotope": "2H", "quadrupole_coupling_size_MHz": 0.18, "highest_NQR_line_MHz": 0.138}, "H8": {"Vzz_1e21_V_per_m2": 2.92, "asymmetry": 0.08, "isotope": "2H", "quadrupole_coupling_size_MHz": 0.202, "highest_NQR_line_MHz": 0.155}, "H9": {"Vzz_1e21_V_per_m2": 2.63, "asymmetry": 0.07, "isotope": "2H", "quadrupole_coupling_size_MHz": 0.182, "highest_NQR_line_MHz": 0.14}, "H10": {"Vzz_1e21_V_per_m2": 2.89, "asymmetry": 0.02, "isotope": "2H", "quadrupole_coupling_size_MHz": 0.2, "highest_NQR_line_MHz": 0.151}, "C1": {"Vzz_1e21_V_per_m2": -6.35, "asymmetry": 0.07}, "C2": {"Vzz_1e21_V_per_m2": -6.38, "asymmetry": 0.05}, "C3": {"Vzz_1e21_V_per_m2": -6.31, "asymmetry": 0.02}, "C4": {"Vzz_1e21_V_per_m2": 4.54, "asymmetry": 0.04}, "C5": {"Vzz_1e21_V_per_m2": 3.46, "asymmetry": 0.23}, "C6": {"Vzz_1e21_V_per_m2": 4.89, "asymmetry": 0.25}, "C7": {"Vzz_1e21_V_per_m2": 2.75, "asymmetry": 0.17}, "C8": {"Vzz_1e21_V_per_m2": 2.14, "asymmetry": 0.43}, "C9": {"Vzz_1e21_V_per_m2": 1.53, "asymmetry": 0.3}, "C10": {"Vzz_1e21_V_per_m2": 3.49, "asymmetry": 0.3}, "C11": {"Vzz_1e21_V_per_m2": -4.55, "asymmetry": 0.87}, "C12": {"Vzz_1e21_V_per_m2": -3.31, "asymmetry": 0.45}, "O1": {"Vzz_1e21_V_per_m2": -0.38, "asymmetry": 0.91, "Vzz_axis": "at 67° to its shortest bond (to C)", "isotope": "17O", "quadrupole_coupling_size_MHz": 0.233, "highest_NQR_line_MHz": 0.062}, "O2": {"Vzz_1e21_V_per_m2": -0.179, "asymmetry": 0.5, "Vzz_axis": "at 74° to its shortest bond (to C)", "isotope": "17O", "quadrupole_coupling_size_MHz": 0.111, "highest_NQR_line_MHz": 0.032}, "O3": {"Vzz_1e21_V_per_m2": 0.62, "asymmetry": 0.57, "Vzz_axis": "at 76° to its shortest bond (to C)", "isotope": "17O", "quadrupole_coupling_size_MHz": 0.386, "highest_NQR_line_MHz": 0.11}, "O4": {"Vzz_1e21_V_per_m2": -18.1, "asymmetry": 0.29, "Vzz_axis": "at 90° to its shortest bond (to C)", "isotope": "17O", "quadrupole_coupling_size_MHz": 11.2, "highest_NQR_line_MHz": 3.31}, "O5": {"Vzz_1e21_V_per_m2": 17.6, "asymmetry": 0.94, "Vzz_axis": "at 33° to its shortest bond (to C)", "isotope": "17O", "quadrupole_coupling_size_MHz": 10.9, "highest_NQR_line_MHz": 2.91}, "O6": {"Vzz_1e21_V_per_m2": 17.0, "asymmetry": 0.5, "Vzz_axis": "at 27° to its shortest bond (to C)", "isotope": "17O", "quadrupole_coupling_size_MHz": 10.5, "highest_NQR_line_MHz": 3.02}}}, "structure": {"cell": {"a": 6.454, "b": 13.501, "c": 7.006, "beta": 104.11}, "sites": [["Cr", "2a", 0.2023, -0.0044, 0.0291], ["H", "2a", 0.0855, 0.8376, 0.5836], ["H", "2a", 0.0768, 0.7068, 0.5507], ["H", "2a", 0.1461, 0.7848, 0.3701], ["H", "2a", 0.2596, 0.1387, 0.7254], ["H", "2a", 0.351, 0.9637, 0.6588], ["H", "2a", 0.3352, 0.4332, 0.5278], ["H", "2a", 0.3369, 0.2119, 0.3621], ["H", "2a", 0.3602, 0.2072, 0.0577], ["H", "2a", 0.4631, 0.6976, 0.41], ["H", "2a", 0.5221, 0.8558, 0.9412], ["C", "2a", 0.0432, 0.5518, 0.113], ["C", "2a", 0.0746, 0.8738, 0.9867], ["C", "2a", 0.1059, 0.0131, 0.2507], ["C", "2a", 0.1582, 0.7749, 0.5274], ["C", "2a", 0.3452, 0.0917, 0.8436], ["C", "2a", 0.3565, 0.4026, 0.6774], ["C", "2a", 0.3965, 0.9937, 0.806], ["C", "2a", 0.4038, 0.1318, 0.0353], ["C", "2a", 0.4496, 0.4701, 0.8403], ["C", "2a", 0.4936, 0.9332, 0.9647], ["C", "2a", 0.494, 0.6994, 0.5698], ["C", "2a", 0.5082, 0.0717, 0.194], ["O", "2a", 0.0106, 0.2979, 0.0457], ["O", "2a", 0.0446, 0.0267, 0.3912], ["O", "2a", 0.193, 0.5916, 0.2049], ["O", "2a", 0.3033, 0.3181, 0.7043], ["O", "2a", 0.3782, 0.7726, 0.6344], ["O", "2a", 0.4336, 0.6015, 0.6182]], "relaxed_in": "r²SCAN+rVV10", "starting_structure": "a measured one from the Crystallography Open Database"}, "ground_state": {"method": "r²SCAN+rVV10", "program": "dft", "energy_above_hull_meV_per_atom": 366, "magnetic_order": "none"}, "notes_on_the_results": {"notes": ["By Löwdin's projections, O4's p orbital along the axis of Vzz holds 1.85 electrons, and the two across it 1.43 each on average; O5's p orbital along the axis of Vzz holds 1.25 electrons, and the two across it 1.75 each on average; O6's p orbital along the axis of Vzz holds 1.26 electrons, and the two across it 1.72 each on average. These counts move charge from anions to cations, so they compare only between sites with like neighbours, and to about 0.03 electron. In our tests such counts followed large changes of a gradient, but not always those of about 10%.", "Where the asymmetry is near 1, Vzz's sign and axis say little.", "The remaining notes are on the crystal's structure and ground state.", "Its volume ends 9% smaller than in the measured structure from which it began. The calculation leaves out thermal and zero-point expansion."]}, "run_times": {"this_property": ["r²SCAN+rVV10 single point with electric field gradients (58 atoms, 72 k-points): 57 s on 16 vCPUs (Intel Xeon).", "r²SCAN+rVV10 single point (58 atoms, 72 k-points): 75 s on 16 vCPUs (Intel Xeon).", "Together these used 35 vCPU-minutes."]}}